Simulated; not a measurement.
{"title": "Electromigration barriers: the Al adatom on CuAl(11-1)", "crystal": {"formula": "CuAl", "structure": "space group C2/m", "space group": "C2/m (12)", "r²SCAN conventional cell's edges in Å, and its angles": [11.975, 4.066, 6.854, 90.0, 124.883, 90.0]}, "face": "A bare cut whose top atoms have shifted to the lowest form that was found within its own cell. The learned potentials PET-MAD and PET-OMat searched each of this plane's 3 cuts for such forms, and DFT relaxed their lowest few. Such a form can have a whole layer shifted, or atoms exchanged. Another cut was the lowest before that search, but in deeper slabs this form lies 0.14 J/m² (about 9% of the plane's surface energy) under it in r²SCAN. The lower one is richer in Al, so their order is that for a stoichiometric bulk's chemical potentials at 300 °C, and can reverse in a bulk that is short of Al. There was no search for a wider reconstruction. It has Al outermost. Those cuts are all between whole layers. A face with only part of its top layer wasn't among them, and can be lower.", "method": "Plane-wave PAW DFT, in a periodic slab of 78 atoms, 8.4 Å thick, with its lowest layers held, about 15 Å of vacuum and a dipole correction, at the perfect crystal's lattice at 0 K, with no spin–orbit coupling or zero-point energy. The learned potential PET-MAD proposed the starting structures, and gives none of the values. Structures and vibrations are r²SCAN's, without spin, with 0.25 eV of Gaussian smearing and k-points about 0.24 Å⁻¹ apart. Energies are single points on an interpolated mesh that is twice as fine, extrapolated from 0.15 eV of smearing to none, each with a search for lower electronic and magnetic states at 0.32 Å⁻¹. PBEsol and RPBE take those structures, scaled to their own volumes of the crystal. The smooth cutoff's middle is 450 eV in r²SCAN and 360 eV in the others. The vibrations of the saddle of hop 1 were run separately, in 7 minutes on an H100, and aren't among its listed runs.", "lab_check": "This method missed its lab check. The main method differed from 11 measured barriers of a metal's own adatom, on faces of Al, Cu, Ir, Rh and W, by 22% on average (9 too high), and gave no value for 1 more. Our limit for passing is 20%. Vacancies, formation energies and compounds' faces are unchecked.", "our_tests": "In r²SCAN, on pure metals, larger slabs moved 47 defects' easiest barriers on average by 5% of their mean size (0.29 eV at most, and 8 by over 10%), their formation energies by 10% (0.22 eV, and 22), and 39 activation energies by 4% (0.28 eV, and 7). Denser k-points moved barriers and activation energies by under 1% on average, and δD's prefactor by up to twofold. Compounds' faces weren't tested so. A search can miss a lower form or route. ", "about": "As this defect travels it carries 1 Al atom with it. A migration barrier is the highest saddle of the lowest route found on which the defect advances without end, over the lowest form that has the same atoms, which needn't lie on that route. How much it carries depends on its number too, so the activation energy adds its formation energy, with atoms taken from or given to the bulk. That is an effective energy at 300 °C, with the chemical potentials that the bulk's single defects set at the exact composition. δD is its number per area in equilibrium, with its vibrations' entropy, times its diffusion coefficient and an atom's volume, on a terrace with no steps or thermal expansion. Neither δD nor the activation energy is given where it forms for under 0.15 eV in this slab, since a face with so cheap a defect wouldn't stay in this form. Rates are from classical harmonic transition-state theory, with the forms in equilibrium with each other, and are poor for barriers under about 0.15 eV. All methods use r²SCAN's vibrations of all the free atoms, in which any mode under 0.8 THz counts as that, but for a saddle's unstable one. Diffusion is that of a walk on the listed hops. A hop with no prefactor of its own takes that of r²SCAN's limiting one, and a form with no vibrations of its own takes the entropy of r²SCAN's lowest. The walk's count of parallel paths can be threefold off. The temperatures stand for a working chip, an accelerated test and the hottest step in making its wiring, at zero pressure. The current's force isn't calculated here. Lengths are in Å, volumes in Å³, charges in e and moments in μB. Bader charges are rough, and are left out where the program found their basins unstable. In r²SCAN the Al adatom on (11-1) rests at 0 K as Al vacancy and 2 × Al adatom, which is 0.34 eV lower, and its barrier counts from there.", "search": {"about": "The potential tried the extra atom's hops, alone and in exchange with a neighbour. The defect could have at most two further misplaced atoms or empty sites, within about 5 Å, and no deeper than 1.6 Å. That width left out its displaced neighbours. A second search, from another seed, went on from the first. It sought no saddle over 7 eV. r²SCAN screened the likely hops by single points, and refined the lowest routes by climbing-image elastic bands.", "on the potential": {"forms": 9, "elastic bands": 31}, "in r²SCAN": {"single points": 16, "relaxations": 4, "elastic bands": 3}}, "effective formation energy of its lowest form, eV": {"r²SCAN": -0.2}, "supercell": [[11.3421, 6.1904, 0.0], [-7.6274, 6.1904, 0.0], [0.0, 0.0, 23.0]], "top layers of the clean face, in r²SCAN": {"Al": {"mean Bader charge": 0.96}, "Cu": {"mean Bader charge": -1.62}}, "forms, with energies over each method's lowest": [{"form": 1, "energy, eV": {"r²SCAN": 0.0, "PBEsol": 0.0, "RPBE": 0.0}, "in r²SCAN": {"parts": [{"part": "Al vacancy", "site's depth under the top": 0.1, "neighbours": {"Cu": "1 at 2.44, 1 at 2.49, 1 at 2.68", "Al": "1 at 2.57, 1 at 2.66, 1 at 2.97, 1 at 3.34, 1 at 3.85"}, "neighbours in the perfect cell": {"Cu": "1 at 2.47, 1 at 2.56, 1 at 2.59", "Al": "1 at 2.68, 1 at 2.72, 1 at 2.82, 1 at 2.95"}}, {"part": "Al adatom", "straight beneath": "Cu, 2.6 down", "neighbours": {"Al": "1 at 2.60, 1 at 2.66, 1 at 2.71, 1 at 3.06", "Cu": "3 at 2.63"}}, {"part": "Al adatom", "height over the top": 0.86, "straight beneath": "no atom", "neighbours": {"Cu": "1 at 2.55", "Al": "2 at 2.64, 1 at 2.71, 1 at 2.80"}}], "the parts' distances from each other": [3.85, 3.99, 2.71], "structure": {"elements, in order": "Al15Cu15Al28Cu21", "positions": [[2.5605, 5.5858, 6.5], [0.5877, 2.6338, 6.7666], [3.3333, 2.1975, 7.5919], [0.0563, 5.4359, 7.8584], [3.8165, 4.7056, 8.9276], [8.8837, 5.5858, 6.5], [-0.7166, 8.8242, 6.7666], [2.029, 8.3879, 7.5919], [6.3795, 5.4359, 7.8584], [2.5122, 10.896, 8.9276], [-3.7627, 5.5858, 6.5], [5.6066, 8.8242, 6.7666], [8.3522, 8.3879, 7.5919], [-6.2669, 5.4359, 7.8584], [-2.5067, 4.7056, 8.9276], [4.6936, 4.0899, 6.6084], [-2.0768, 6.9318, 7.75], [-0.7255, 3.1257, 8.8657], [1.307, 1.6104, 8.9276], [-4.2878, 6.2855, 8.9895], [3.3893, 10.2803, 6.6084], [4.2463, 6.9318, 7.75], [5.5977, 3.1257, 8.8657], [0.0027, 7.8008, 8.9276], [2.0353, 6.2855, 8.9895], [-1.6296, 4.0899, 6.6084], [-0.7726, 0.7414, 7.75], [4.2934, 9.3161, 8.8657], [6.3259, 7.8008, 8.9276], [8.3585, 6.2855, 8.9895], [1.2505, 3.9526, 9.9973], [-2.0263, 7.1925, 10.2654], [-5.5744, 6.7467, 11.1264], [5.1246, 3.8377, 11.2178], [2.5871, 3.114, 12.6399], [0.1806, 2.3268, 13.4273], [-1.2476, 6.4004, 15.092], [-3.4588, 7.9964, 14.9658], [-0.0395, 10.1383, 10.0079], [4.282, 7.2175, 10.2701], [0.7401, 6.7751, 11.1265], [3.833, 9.999, 11.2699], [1.2678, 9.2758, 12.678], [-1.1712, 8.4381, 13.3536], [9.1079, 5.4833, 13.8383], [5.4362, 5.8499, 14.9524], [2.8661, 5.7076, 13.6898], [6.2809, 10.1394, 9.9945], [-0.7219, 1.015, 10.2287], [7.0656, 6.7361, 11.144], [-1.244, 3.7777, 11.3233], [-3.6777, 3.0986, 12.7619], [5.1745, 8.4236, 13.5029], [-3.4782, 5.5563, 13.8131], [0.1348, 0.0091, 14.8741], [-2.0622, 1.7787, 14.8344], [0.805, 4.8023, 15.1158], [3.3558, 4.1738, 15.7853], [3.3578, 2.4735, 10.1308], [2.9285, 5.2657, 11.2099], [-3.3384, 7.6555, 12.2994], [3.7174, 12.3479, 12.3356], [0.7135, 4.6336, 12.4843], [-5.4838, 7.0058, 13.6717], [-1.4748, 4.0709, 14.0201], [2.0528, 8.691, 10.1648], [9.2497, 5.2171, 11.2452], [3.0426, 7.75, 12.3948], [-1.3409, 6.0863, 12.3886], [6.9887, 4.6453, 12.6853], [0.7589, 6.9596, 13.6125], [4.6999, 3.892, 13.6365], [-2.9733, 2.4837, 10.1651], [-3.4153, 5.2387, 11.2459], [9.333, 7.5994, 12.2792], [5.0053, 6.1486, 12.3887], [-5.6071, 4.6323, 12.67], [7.1852, 7.0185, 13.7262], [3.4289, 10.1729, 13.6855]]}}}, {"form": 2, "energy, eV": {"r²SCAN": 0.34, "PBEsol": 0.27, "RPBE": 0.3}, "in r²SCAN": {"parts": [{"part": "Al adatom", "height over the top": 0.11, "straight beneath": "Cu, 2.5 down", "neighbours": {"Cu": "1 at 2.49, 1 at 2.56, 1 at 2.61", "Al": "1 at 2.55, 1 at 2.67, 1 at 2.93"}}]}}, {"form": 3, "energy, eV": {"r²SCAN": 0.63, "PBEsol": 0.63, "RPBE": 0.57}, "in r²SCAN": {"parts": [{"part": "Al adatom", "height over the top": 1.15, "straight beneath": "Cu, 2.5 down", "neighbours": {"Cu": "1 at 2.49", "Al": "2 at 2.55"}}]}}, {"form": 4, "energy, eV": {"r²SCAN": 0.68, "PBEsol": 0.56, "RPBE": 0.55}, "in r²SCAN": {"parts": [{"part": "Al adatom", "straight beneath": "Al, 2.7 down", "neighbours": {"Al": "1 at 2.58, 2 at 2.71, 1 at 2.88", "Cu": "1 at 2.63, 1 at 2.78"}}]}}], "hops, with energies likewise": [{"hop": 1, "from form": 2, "to form": 3, "moves": ["Al goes 2.62 Å"], "saddle, eV": {"r²SCAN": 0.79, "PBEsol": 0.72, "RPBE": 0.67}, "r²SCAN Vineyard prefactor from form 1, THz": 7.9}, {"hop": 2, "from form": 3, "to form": 4, "moves": ["Al goes 2.38 Å"], "saddle, eV": {"r²SCAN": 0.86, "PBEsol": 0.7, "RPBE": 0.71}, "r²SCAN Vineyard prefactor from form 1, THz": 22.0}, {"hop": 3, "from form": 4, "to form": 2, "moves": ["Al goes 2.43 Å"], "saddle, eV": {"r²SCAN": 0.88, "PBEsol": 0.65, "RPBE": 0.73}, "r²SCAN Vineyard prefactor from form 1, THz": 160.0}], "directions": {"along [1-10]": {"note": "In r²SCAN the lowest routes run no nearer than 78° to this direction, and count by their component. To go straight that way takes a higher hop.", "the hops in one period of r²SCAN's route, each in some orientation and sense": [3, 1, 2], "limiting hop": {"r²SCAN": 3, "PBEsol": 1, "RPBE": 3}, "migration barrier, eV": {"r²SCAN": 0.88, "PBEsol": 0.72, "RPBE": 0.73, "spread": "0.16 eV, or 21% of their mean size"}, "form 1 isn't on this route, whose barrier from its own lowest form is, in eV": {"r²SCAN": 0.54, "PBEsol": 0.45, "RPBE": 0.43}, "rates": {"r²SCAN unstable mode, i THz": 2.6, "r²SCAN Vineyard prefactor from form 1, in the fixed cell, THz": 160.0, "prefactor in a method with another limiting hop or lowest form, from r²SCAN's vibrations of those, as used, THz": {"PBEsol": 7.9}, "log10 of the passages over one such saddle each way, per second, over the number of defects in the lowest form": {"100 °C": {"r²SCAN": 2.3, "PBEsol": 3.1, "RPBE": 4.3, "spread": 2.0}, "300 °C": {"r²SCAN": 6.4, "PBEsol": 6.6, "RPBE": 7.7, "spread": 1.3}, "400 °C": {"r²SCAN": 7.6, "PBEsol": 7.5, "RPBE": 8.7, "spread": 1.2}}}, "log10 of the defect's own diffusion coefficient at 300 °C, in cm²/s": {"r²SCAN": -10.3, "PBEsol": -9.3, "RPBE": -9.1}, "limiting saddle, in r²SCAN": {"moving atoms": [{"element": "Al", "off the straight line": 0.52, "neighbours": {"Al": "1 at 2.67, 1 at 2.84, 1 at 2.92, 1 at 3.34", "Cu": "1 at 2.80, 1 at 2.90, 1 at 3.06"}, "Bader charge": 0.35}], "structure": {"elements, in order": "Al15Cu15Al28Cu21", "positions": [[2.5605, 5.5858, 6.5], [0.5877, 2.6338, 6.7666], [3.3333, 2.1975, 7.5919], [0.0563, 5.4359, 7.8584], [3.8165, 4.7056, 8.9276], [8.8837, 5.5858, 6.5], [-0.7166, 8.8242, 6.7666], [2.029, 8.3879, 7.5919], [6.3795, 5.4359, 7.8584], [2.5122, 10.896, 8.9276], [-3.7627, 5.5858, 6.5], [5.6066, 8.8242, 6.7666], [8.3522, 8.3879, 7.5919], [-6.2669, 5.4359, 7.8584], [-2.5067, 4.7056, 8.9276], [4.6936, 4.0899, 6.6084], [-2.0768, 6.9318, 7.75], [-0.7255, 3.1257, 8.8657], [1.307, 1.6104, 8.9276], [-4.2878, 6.2855, 8.9895], [3.3893, 10.2803, 6.6084], [4.2463, 6.9318, 7.75], [5.5977, 3.1257, 8.8657], [0.0027, 7.8008, 8.9276], [2.0353, 6.2855, 8.9895], [-1.6296, 4.0899, 6.6084], [-0.7726, 0.7414, 7.75], [4.2934, 9.3161, 8.8657], [6.3259, 7.8008, 8.9276], [8.3585, 6.2855, 8.9895], [1.2523, 3.9486, 10.0015], [-2.0119, 7.1783, 10.2645], [-5.5743, 6.752, 11.1514], [5.1252, 3.8143, 11.2821], [2.6498, 3.1083, 12.5999], [0.1034, 2.2247, 12.9974], [2.7857, 5.49, 13.8978], [-1.135, 6.2836, 15.0606], [-3.4971, 8.093, 14.8936], [-0.0519, 10.1398, 9.9899], [4.3021, 7.1935, 10.2476], [0.7372, 6.753, 11.1436], [3.8332, 9.9679, 11.3058], [1.3113, 9.2712, 12.6686], [-1.1501, 8.489, 13.4463], [9.0996, 5.4991, 13.8292], [5.1462, 6.2899, 14.9443], [2.9222, 8.002, 14.828], [6.2719, 10.1508, 9.993], [-0.72, 1.0152, 10.2468], [7.044, 6.7292, 11.1246], [-1.2497, 3.8659, 11.2806], [-3.6485, 3.1253, 12.7728], [5.1982, 8.5091, 13.403], [-3.4741, 5.5762, 13.8478], [0.0789, 0.1547, 14.9205], [-2.0722, 1.8061, 14.8114], [1.1836, 3.4685, 15.0973], [3.3612, 2.4904, 10.1511], [2.9249, 5.236, 11.2364], [-3.3089, 7.6233, 12.2997], [3.6924, 12.2613, 12.3667], [0.7193, 4.6401, 12.5931], [-5.5086, 7.0802, 13.7483], [-1.4382, 4.0225, 13.9803], [2.0484, 8.6935, 10.1592], [9.2524, 5.1872, 11.2247], [2.9985, 7.5992, 12.2834], [-1.3139, 6.1345, 12.4472], [7.0419, 4.6366, 12.6135], [0.834, 7.0255, 13.7002], [4.7877, 4.0319, 13.8094], [-2.987, 2.5074, 10.1653], [-3.4105, 5.2281, 11.2504], [9.2511, 7.5479, 12.2384], [4.9985, 6.1312, 12.3928], [-5.5807, 4.6612, 12.6578], [7.1558, 7.0088, 13.7005], [3.4391, 10.2055, 13.8419]]}}}, "across [1-10]": {"note": "In r²SCAN the lowest routes run no nearer than 12° to this direction, and count by their component. To go straight that way takes a higher hop.", "the hops in one period of r²SCAN's route, each in some orientation and sense": [3, 1, 2], "limiting hop": {"r²SCAN": 3, "PBEsol": 1, "RPBE": 3}, "energies and rates": "the same as along [1-10]", "log10 of the defect's own diffusion coefficient at 300 °C, in cm²/s": {"r²SCAN": -8.9, "PBEsol": -8.0, "RPBE": -7.7}}}, "for reference, copper's adatom on (111), calculated alike": {"migration barrier, eV": {"r²SCAN": 0.05, "PBEsol": 0.05, "RPBE": 0.05}, "activation energy, with its formation, eV": {"r²SCAN": 0.94, "PBEsol": 0.99, "RPBE": 0.75}}, "doubts": ["Some of these results are doubtful; see the notes after them."], "notes_on_the_results": {"doubts": ["On the potential it also had a lower form that was too wide, deep or tangled to be followed.", "In r²SCAN the Al adatom on (11-1) forms for under 0.15 eV, so in equilibrium this face wouldn't stay in this form.", "In r²SCAN the Cu vacancy on (11-1) forms for under 0.15 eV, so in equilibrium this face wouldn't stay in this form."]}, "run_times": ["r²SCAN relaxation of the crystal, and its stresses in each functional, in the DFT code (10 atoms): 344 s on 16 vCPUs (AMD EPYC).", "r²SCAN relaxation of the clean face in the DFT code (26 atoms): 19 s on 16 vCPUs (AMD EPYC).", "r²SCAN relaxation, 5 runs (78 to 79 atoms): 42 to 110 s each on 16 vCPUs (AMD EPYC, Intel Xeon).", "r²SCAN single point, with a search for lower electronic states, in the DFT code, 8 runs (78 to 79 atoms): 21 to 27 s each on one H100.", "PBEsol single point, with a search for lower electronic states, in the DFT code (78 atoms): 219 s on 16 vCPUs (Intel Xeon).", "RPBE single point, with a search for lower electronic states, in the DFT code (78 atoms): 148 s on 16 vCPUs (Intel Xeon).", "r²SCAN vibrations in the DFT code (78 atoms): 3,125 s on 16 vCPUs (AMD EPYC).", "search for forms and paths on a learned potential, 2 runs (79 atoms): 218 to 332 s each on 16 vCPUs (Intel Xeon).", "r²SCAN single points on proposed structures in the DFT code, 5 runs (79 atoms): 11 to 16 s each on one H100.", "r²SCAN climbing-image elastic band in the DFT code, 5 runs (79 atoms): 25 to 32 s each on one H100.", "r²SCAN climbing-image elastic band in the DFT code, 2 runs (79 atoms): 351 to 461 s each on 16 vCPUs (AMD EPYC).", "PBEsol single point, with a search for lower electronic states, in the DFT code, 7 runs (79 atoms): 13 to 18 s each on one H100.", "RPBE single point, with a search for lower electronic states, in the DFT code, 7 runs (79 atoms): 13 to 22 s each on one H100.", "r²SCAN vibrations, for some of the atoms, in the DFT code, 12 runs (79 atoms): 80 to 106 s each on one H100.", "r²SCAN relaxation, 2 runs (79 atoms): 11 to 20 s each on one H100."]}